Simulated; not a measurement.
{"formula": "La3AgO6", "space_group": "P2/m", "property": "point defect", "of": {"defect": "Zr on La's site", "site": ["La", "2n", 0.3854, 0.5, 0.2258]}, "method": {"name": "HSE06 supercell at one k-point, with the atoms held where r²SCAN left them after a search in PBEsol, and corrected for its size", "program": "VASP 6.6.1, with our DFT code for the band gap and the permittivities, and pydefect 0.10.1 for the correction"}, "notes": ["Only the nearest neighbours are listed, so longer bonds may be left out.", "The remaining notes are on the crystal's structure and ground state.", "In our tests on oxides and fluorides of Cu or Ag that is beyond divalent, the gap in r²SCAN was typically 45 to 65% narrower than HSE06's, which may itself be too wide."], "caution": "Some of these results are doubtful; see the notes after them.", "structure": {"cell": {"a": 3.979, "b": 5.754, "c": 6.978, "beta": 104.16}, "sites": [["Ag", "1a", 0, 0, 0], ["La", "1c", 0, 0, 0.5], ["La", "2n", 0.3854, 0.5, 0.2258], ["O", "2l", 0.5, 0.2538, 0.5], ["O", "4o", 0.1375, 0.2487, 0.8332]], "relaxed_in": "r²SCAN", "starting_structure": "a calculated one, made by putting other elements into a structure from the Materials Project or the Crystallography Open Database and relaxing it with the learned potential PET-OMat"}, "values": {"host_band_gap_eV": 2.47, "stable_charges": [1, 0], "further_charges_may_be_stable": true, "transition_levels": [{"charges": "+1/0", "above_valence_band_eV": 1.65, "below_conduction_band_eV": 0.81}]}, "ground_state": {"method": "r²SCAN", "program": "our DFT code", "energy_above_hull_meV_per_atom": 0, "magnetic_order": "none"}, "notes_on_the_results": {"notes": ["Charges from +1 to −1 were calculated, in a supercell of 60 atoms whose images lie 10.5 Å apart. There, at one mean-value k-point, away from Γ, VASP relaxed 13 defect structures with PBEsol, and then, with r²SCAN, the best at each charge that the defect held. A relaxation stops, often at its first step in the second functional, once it is predicted to gain under 4 meV more in the first or 8 meV in the second, and that gain is counted. One that runs out of steps may have up to 50 meV left. The size correction (after Kumagai and Oba) uses a static permittivity of 15 to 22 by axis. Of two sites it is on the one that is lowest at a charge of +1, by 0.81 eV in PBEsol. Its other charges were started only there, and on another site its levels may differ.", "VASP then ran HSE06 on three of the defect's structures and on the perfect cell, with the atoms held. Those are the states that were stable in r²SCAN or might become so, with any other spin that lay lowest in PBEsol but that neither of the two could hold, and the hybrid hasn't tested any other charge. The valence-band top is the perfect cell's highest level, moved by r²SCAN's step from its k-point to the true top, and the gap of 2.5 eV is HSE06's by our DFT code.", "As the Fermi level rises through the gap, the defect's charge goes from +1 to 0. (+1/0) lies 1.65 eV above the valence-band top and 0.81 eV below the conduction-band bottom. No negative state was found to be stable in the gap (but no starting structure put a second electron into the first one's distortion).", "Counting from the valence-band top, the study from r²SCAN's energies, in the same gap, has (+1/0) at 1.61 eV. That study's energy at a charge of 0 isn't plain r²SCAN's, whose self-interaction tends to spread a carrier. The trapped electron's energy is taken from its orbital, as calculated in the same structure without that carrier. Not all of that study's levels are settled.", "At a charge of +1, it has 6 O at 2.04 to 2.30 Å, where La had 6 O at 2.33 to 2.50 Å. At a charge of 0, with one unpaired electron and 60% of the atoms' spin on one Ag and one O, it has 6 O at 2.02 to 2.53 Å, where La had 6 O at 2.33 to 2.50 Å, and lies 0.3 Å off the site.", "With self-interaction taken out, the study in r²SCAN traps an electron 0.85 eV from the conduction-band bottom, at a charge of 0. Methods can differ by half an eV or more on such a carrier, even on one structure.", "Where Zr has a partly filled d or f shell, its levels are less sure, since its structures and spins come from semilocal functionals, and a hybrid too can misplace such a shell. At a charge of −1 the extra electrons spread widely from each of the search's usual starting structures that settled in PBEsol, whose conduction band lies too low. So four distorted starting structures were relaxed again at a k-point where that band lies 0.06 eV higher. The lowest structure that kept those electrons localised gave no such state back at the usual k-point, with its atoms held. A DX centre isn't ruled out.", "HSE06 often makes so wide a gap too narrow, by a few tenths of an eV or, in the widest, by over 2 eV, so levels may lie further from one edge or both than is given, and one just inside the true gap may be missed.", "The remaining notes are on the crystal's structure and ground state.", "The crystal's relaxation began in space group P-1 with 10 atoms in the primitive cell, and ended within 0.03 Å of the higher symmetry of space group P2/m."], "on_the_method": {"known_error": "Twenty donors' levels were 0.13 eV from measured ones on average, but the eight deeper than 0.1 eV were 0.3 off and the worst 1.2."}}, "run_times": {"this_property": ["Our DFT code, r²SCAN single point (10 atoms, 60 k-points): 18 s on 4 vCPUs (Intel Xeon).", "Our DFT code, r²SCAN single point (10 atoms, 256 k-points): 6 s on 16 vCPUs (AMD EPYC).", "Our DFT code, HSE06 single point with band energies (10 atoms, 108 k-points, bands at 4 k-points): 3.4 min on 16 vCPUs (Intel Xeon).", "Our DFT code, r²SCAN single point with band energies (10 atoms, 128 k-points, bands at 4 k-points): 22 s on 4 vCPUs (Intel Xeon).", "Our DFT code, r²SCAN DFPT Γ-point phonons, permittivity and Born charges with their ground state (10 atoms, 90 k-points, further k-points of its own for the field's response): 38 s on 16 vCPUs (AMD EPYC).", "pydefect, finite-size charge corrections, 21 runs: 2 to 5 s each on 4 vCPUs, summing to 60 s.", "Its runs, timed or not, include those on the perfect crystal, and the semilocal search for the defect's structures."]}}